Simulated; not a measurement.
{"formula": "AuSbF6", "space_group": "P-1", "property": "electric field gradients and quadrupole couplings", "method": {"name": "r²SCAN", "program": "dft", "known_error": "These runs use's own PAW data, which differ from the ground state's."}, "notes": ["The gradients are for atoms at rest. Vzz is the tensor's principal value of largest size. A coupling is the size of eQVzz/h, for the isotope's tabulated quadrupole moment Q (Stone, IAEA, INDC(NDS)-0833, 2021). A site's number counts its element's sites in the structure's order.", "Spin–orbit coupling is left out, which can move the gradients at and beside Au and Sb. In our tests it moved some heavy elements' by next to nothing, and Bi's in Bi₂Se₃ by over half.", "The remaining notes are on the crystal's structure and ground state.", "In our tests on compounds of Rh, Ir, Pd, Pt or Au with oxygen or a halogen, the gap in r²SCAN was typically 30 to 50% narrower than HSE06's, which may itself be too wide.", "With spin–orbit coupling a gap in r²SCAN is usually too narrow, so it needn't be nearer the real one than the gap without."], "caution": "Some of these results are doubtful; see the notes after them.", "values": {"sites": {"Au": {"Vzz_1e21_V_per_m2": -10.3, "asymmetry": 0.85, "Vzz_axis": "towards a neighbouring F", "isotope": "197Au", "quadrupole_coupling_size_MHz": 136, "highest_NQR_line_MHz": 75.5}, "Sb": {"Vzz_1e21_V_per_m2": 17.3, "asymmetry": 0.1, "isotope": "121Sb", "quadrupole_coupling_size_MHz": 228, "highest_NQR_line_MHz": 68.1}, "F1": {"Vzz_1e21_V_per_m2": 17.1, "asymmetry": 0.05}, "F2": {"Vzz_1e21_V_per_m2": 16.3, "asymmetry": 0.45}, "F3": {"Vzz_1e21_V_per_m2": 16.5, "asymmetry": 0.08}}}, "structure": {"cell": {"a": 5.045, "b": 4.987, "c": 6.756, "alpha": 60.6, "beta": 76.05, "gamma": 62.41}, "sites": [["Au", "1a", 0, 0, 0], ["Sb", "1f", 0.5, 0, 0.5], ["F", "2i", 0.2156, 0.1073, 0.3084], ["F", "2i", 0.1811, 0.2103, 0.6747], ["F", "2i", 0.5232, 0.4157, 0.3031]], "relaxed_in": "r²SCAN", "starting_structure": "a calculated one, made by putting other elements into a structure from the Materials Project or the Crystallography Open Database and relaxing it with the learned potential PET-OMat"}, "ground_state": {"method": "r²SCAN", "program": "dft", "energy_above_hull_meV_per_atom": 50, "magnetic_order": "none"}, "notes_on_the_results": {"notes": ["By Löwdin's projections in the DFT code, Au's d orbitals hold 9.74 electrons, and dxy + dx²−y² − (dxz + dyz)/2 − dz² is +0.25, with z along the axis of Vzz. These counts move charge from anions to cations, so they compare only between sites with like neighbours, and to about 0.03 electron. A positive imbalance makes Vzz more positive, but uneven p orbitals, which aren't counted, often outweigh it.", "The gradient at Au is less sure than the known error says. Those of linear gold(I) were 11 to 38% too small, and those of square-planar gold(III) up to 1.9 mm/s off, most of all where the measured one is near zero.", "Where the asymmetry is near 1, Vzz's sign and axis say little.", "The remaining notes are on the crystal's structure and ground state.", "The crystal's relaxation moved far from the starting structure."]}, "run_times": {"this_property": ["r²SCAN single point with electric field gradients (8 atoms, 320 k-points): 17 s on 4 vCPUs (Intel Xeon).", "r²SCAN single point (8 atoms, 320 k-points): 8 s on 16 vCPUs (AMD EPYC).", "Together these used 3.3 vCPU-minutes."]}}